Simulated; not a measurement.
{"formula": "CaTi4O8", "space_group": "C2/m", "property": "Bader charges", "method": {"name": "r²SCAN+U (U = 1.4 eV on Ti), with Bader's analysis of the density", "program": "our DFT code", "known_error": "In our tests on over 100 crystals, our DFT code's and VASP's mean charges of an element differed by 0.01 e in the median, and by about 0.3 e at most, in perchlorates, where our DFT code's match a calculation with all the electrons."}, "notes": ["Sites are numbered by element in the order of the structure's list, and are given only where an element's atoms differ by 0.05 e or more.", "A Bader charge is not an oxidation state: in a salt it's usually smaller, and in an alloy it also counts how the atoms share the space.", "Our own script averages the atoms' charges, and gives any maximum of the density on a bond between two like atoms of a non-metal or metalloid to those atoms.", "The remaining notes are on the crystal's structure and ground state.", "r²SCAN+U can choose the wrong magnetic order, or give one to a crystal that really has none.", "A U can give moments to a compound with one d electron that really has none, as it does the metal SrVO₃, and VO₂, whose ions really pair.", "With a U, an order of the d orbitals can distort a crystal far more than it really does."], "caution": "The crystal's structure or ground state is in some doubt; see the notes after the results.", "values": {"mean_charges_e": {"Ca": 1.64, "Ti": 2.19, "O": -1.3}, "charges_of_unlike_sites_e": {"Ti1": 2.06, "Ti2": 2.07, "Ti3": 2.31, "O1": -1.24, "O2": -1.31, "O3": -1.32}, "mean_basin_volumes_Å3": {"Ca": 13.1, "Ti": 7.5, "O": 15.7}}, "structure": {"cell": {"a": 10.417, "b": 5.969, "c": 6.511, "beta": 121.31}, "sites": [["Ca", "2a", 0, 0, 0], ["Ti", "2c", 0, 0, 0.5], ["Ti", "2d", 0, 0.5, 0.5], ["Ti", "4f", 0.25, 0.25, 0.5], ["O", "4i", 0.2237, 0, 0.673], ["O", "4i", 0.2629, 0, 0.3102], ["O", "8j", 0.0298, 0.2493, 0.3112]], "relaxed_in": "r²SCAN+U (U = 1.4 eV on Ti)", "starting_structure": "a calculated one from the Materials Project"}, "ground_state": {"method": "r²SCAN+U", "program": "our DFT code", "energy_above_hull_meV_per_atom": 94, "magnetic_order": "ferromagnetic", "kind_of_order_is_decided_in_this_method": false}, "notes_on_the_results": {"notes": ["The basins leave out 2% of the cell, where the density is under 0.001 electrons per bohr³.", "The remaining notes are on the crystal's structure and ground state.", "The crystal's relaxation began in space group R-3m with 13 atoms in the primitive cell, and didn't keep that symmetry.", "The magnetic order is undecided, since the lowest states are too close to rank with confidence."]}, "run_times": {"this_property": ["Our DFT code, r²SCAN+U single point with Bader charges (13 atoms, 240 k-points, spin-polarised): 26 s on 16 vCPUs (Intel Xeon)."]}}